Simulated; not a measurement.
{"formula": "V6O13", "space_group": "C2/m", "property": "the elastic constants, and the bulk, shear and Young's moduli", "method": {"name": "small strains, starting from the crystal as relaxed in rVV10", "program": "VASP 6.6.1", "run_in": "rVV10", "as_run": ["VASP strained the relaxed crystal, in rVV10."], "in_general": "The cell is strained slightly along each independent direction, its atoms are relaxed, and the elastic constants are read from the stresses, in the ground state's own method and magnetic order. The moduli are Hill's means for a dense polycrystal at 0 K. They say how a perfect crystal gives at first, and nothing of when it yields or breaks. Our DFT code, VASP or ABINIT gives the forces and stresses, and our own scripts fit the constants to them. Outside our DFT code they also relax the atoms, and they correct VASP's stress for its cutoff.", "caveats": ["The ground state's runs didn't search the filling of the open d or f shell, so a state of lower energy, perhaps with a gap, may have been missed."]}, "notes": ["VASP strained the relaxed crystal, in rVV10."], "values": {"bulk_modulus_in_GPa": null, "shear_modulus_in_GPa": null, "Young's_modulus_in_GPa": null}, "structure": {"cell": {"a": 11.999, "b": 3.694, "c": 10.25, "beta": 100.76}, "sites": [["V", "4i", 0.0881, 0, 0.638], ["V", "4i", 0.1466, 0, -0.0024], ["V", "4i", 0.2088, 0, 0.3615], ["O", "2a", 0, 0, 0], ["O", "4i", 0.064, 0, 0.408], ["O", "4i", 0.1131, 0, 0.8047], ["O", "4i", 0.1756, 0, 0.197], ["O", "4i", 0.2535, 0, 0.5956], ["O", "4i", 0.3205, 0, 0.999], ["O", "4i", 0.3791, 0, 0.3851]], "relaxed_in": "rVV10", "starting_structure": "a measured one from the Crystallography Open Database"}, "notes_on_the_results": {"notes": ["Stiffness: no result. A strained cell's calculation didn't finish."]}, "run_times": {"this_calculation": ["The learned potential PET-OMat, finite-difference Hessian to precondition DFT's relaxation (19 atoms): 19 s on 4 vCPUs (AMD EPYC).", "VASP, rVV10 relaxation in a fixed cell for the elastic constants, unfinished (19 atoms, 1,350 k-points, spin-polarised): 5.0 h on 32 vCPUs (AMD EPYC).", "Together these used 160 vCPU-hours."]}}